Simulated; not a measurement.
{"formula": "FePd2F8", "space_group": "C2/m", "property": "relaxed structure and formation energy", "method": {"name": "r²SCAN+U (U = 2.5 eV on Fe)", "program": "dft", "known_error": "On oxides and halides with a U in our tests, it missed measured formation enthalpies by 0.03 eV per atom and volumes by 1% on average. Its competing phases and elements may have used any of our builds. Put on one zero, their energies agreed within 0.13 meV per atom in nine of ten, but about one magnetic run in fifty ended in another state."}, "notes": ["A learned potential took the relaxation's first steps, and DFT finished it. No distortion of lower symmetry was looked for, except any that an order of spins or orbitals brings, so the crystal may be unstable against one.", "The hull is built from a list of measured and predicted phases of these elements, in the same method. Most of those were relaxed by a learned potential and then loosely by DFT, which in a few left the potential's cell as it was.", "The energies of the metals with a U, and of O₂, F₂ and Cl₂, each have a shift that is fitted to measured formation enthalpies.", "In our tests on fluorides of Cr and Co, the method favoured the metal's higher valence by about 0.2 eV per metal atom, which bears on the energy above the hull.", "The states at the Fermi level are averaged over about 0.1 eV.", "A label such as F1 counts that element's sites, in the structure's order.", "The formation energy is relative to Fe's fitted energy, fcc Pd (ferromagnetic in r²SCAN, unlike the real metal; the moments lower that metal by about 10 meV per Pd atom) and F₂'s fitted energy.", "Our list of phases has no other structure of this formula, so none was compared.", "r²SCAN+U can choose the wrong magnetic order, or give one to a crystal that really has none."], "caution": "Some of these results are doubtful; see the notes after them.", "structure": {"cell": {"a": 8.876, "b": 6.619, "c": 4.833, "beta": 97.26}, "sites": [["Fe", "2a", 0, 0, 0], ["Pd", "4i", 0.3735, 0, 0.7485], ["F", "4i", 0.1506, 0, 0.7462], ["F", "4i", 0.4085, 0, 0.2554], ["F", "8j", 0.1197, 0.2001, 0.2296]], "relaxed_in": "r²SCAN+U (U = 2.5 eV on Fe)", "before_relaxation": {"source": "a calculated one from the Alexandria database", "space_group": "C2/m", "cell": {"a": 9.059, "b": 6.693, "c": 4.947, "beta": 95.53}, "sites": [["Fe", "2a", 0, 0, 0], ["Pd", "4i", 0.3795, 0, 0.7581], ["F", "4i", 0.1571, 0, 0.7576], ["F", "4i", 0.4054, 0, 0.2668], ["F", "8j", 0.1137, 0.2001, 0.2284]]}}, "values": {"formation_energy_eV_per_atom": -1.809, "energy_above_hull_meV_per_atom": 84, "band_gap_eV": 0.0, "states_at_fermi_level_per_eV_per_atom": 0.11, "unenhanced_sommerfeld_coefficient_mJ_per_K2_per_mol_of_atoms": 0.26, "density_g_per_cm3": 4.96, "volume_Å3_per_atom": 12.8, "magnetic_order": "antiferromagnetic", "kind_of_order_is_decided_in_this_method": false, "net_moment_μB_per_formula_unit": 0.0, "dimensions_of_bonding": 3, "is_polar": false, "nearest_neighbours_Å": {"Fe–F": 1.92, "Pd–F": 1.94}, "neighbours": {"Fe": "6 F (2 at 1.92 and 4 at 1.95 Å) [FeF₆ octahedron, angles 85 to 95°]", "Pd": "6 F (4 at 1.94 to 1.99 and 2 at 2.43 to 2.44 Å) [PdF₄ square]", "F1": "1 Fe at 1.92 Å and 1 Pd at 1.98 Å (Fe–F–Pd 140°)", "F2": "3 Pd (1 at 1.94, 1 at 2.43 and 1 at 2.44 Å)", "F3": "1 Fe at 1.95 Å and 1 Pd at 1.99 Å (Fe–F–Pd 136°)"}, "shortest_distances_of_other_pairs_Å": {"Pd–Pd": 3.09, "Fe–Pd": 3.65}, "lowest_mixture_of_other_formulas": [{"formula": "FeF3", "space_group": "R-3c", "share_of_atoms": 0.364, "formation_energy_eV_per_atom": -2.638, "structure_is_from": "the Materials Project"}, {"formula": "PdF3", "space_group": "R-3", "share_of_atoms": 0.364, "formation_energy_eV_per_atom": -1.499, "structure_is_from": "our own calculations"}, {"formula": "PdF2", "space_group": "Pa-3", "share_of_atoms": 0.273, "formation_energy_eV_per_atom": -1.426, "structure_is_from": "the Materials Project"}], "energy_above_that_mixture_meV_per_atom": 84}, "notes_on_the_results": {"notes": ["Through its 6 F, Fe shares corners with 6 Pd. Through its 6 F, Pd shares edges with 2 Pd, and corners with 3 Fe and 2 Pd (Pd–F–Pd 165°).", "The strongest bonds, judged by their lengths, form a three-dimensional network, which would be layers without the Pd–F bonds of 2.44 Å or more.", "The PdF₂ in the mixture lies 2 meV per atom below its usual form, which is in space group P4_2/mnm (COD 2310524).", "The magnetic order is undecided, since the lowest states are too close to rank with confidence.", "Occupations of the d shells' natural orbitals, out of 1 for each spin, with U = 2.5 eV on Fe: Fe, majority 0.99 × 4, 0.98 and minority 0.20 × 2, 0.09 × 2, 0.08.", "The electrons with a U may settle in several states, and this is the lowest that a search found in this cell.", "The crystal comes out as a metal with its U, which suits insulators: a U favours moments, and an order of charges or orbitals that would open a gap can be missed."]}, "run_times": {"relaxation_and_ground_state": ["The learned potential PET-OMat, first guess at the structure, which DFT may not use (11 atoms): 8 s on 4 vCPUs (Intel Xeon).", "r²SCAN+U single point, 6 runs: from 12 s (22 atoms, 24 k-points, spin-polarised, light settings) to 18 s (11 atoms, 72 k-points, spin-polarised) on 4 vCPUs (AMD EPYC), summing to 85 s.", "r²SCAN+U single point, 16 runs (spin-polarised, light settings): from 9 s (11 atoms, 252 k-points) to 19 s (22 atoms, 126 k-points) on 16 vCPUs (AMD EPYC), summing to 3.5 min.", "r²SCAN+U search for the lowest filling of the orbitals, 2 runs (spin-polarised, light settings): 15 s (11 atoms, 3×3×3 k-mesh) and 19 s (22 atoms, 12 k-points) on 4 vCPUs (AMD EPYC).", "r²SCAN+U relaxation, 5 runs (spin-polarised): from 33 s (11 atoms, 288 k-points, 9 steps) to 93 s (22 atoms, 144 k-points, 8 steps) on 16 vCPUs (AMD EPYC), summing to 4.8 min.", "r²SCAN+U single point with band energies (22 atoms, 320 k-points, bands at 260 k-points, spin-polarised): 72 s on 16 vCPUs (AMD EPYC).", "Together these used 2.7 vCPU-hours."]}}